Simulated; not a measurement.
{"formula": "Ag2Al2SnS6", "space_group": "C2/m", "property": "refractive index and optical absorption", "method": {"name": "r²SCAN by independent particles, moved to HSE06's gap, without excitons, local fields, phonons or spin–orbit coupling", "program": "dft", "known_error": "In our tests on 54 crystals with direct gaps over 1.2 eV, it missed the refractive index measured below the gap by 3% on average, while Abbe numbers were about a quarter too high, and absorption near the edge was often only half the measured."}, "notes": ["The onsets share the error of HSE06's gap. In our tests on 80 compounds of Cu or Ag, HSE06 missed the measured gap by 0.35 eV on average, and was usually too narrow.", "Coordinates of k are in the reciprocal axes of the conventional cell.", "The remaining notes are on the crystal's structure and ground state.", "r²SCAN puts Cu's and Ag's filled d levels too high, so such a compound's gap is typically 0.6 to 1.1 eV too narrow, and can close."], "values": {"refractive_index_at_long_wavelengths": 2.42, "electronic_permittivity": 5.86, "refractive_index_at_589_nm": 2.56, "refractive_index_at_589_nm_by_polarisation": {"along b": 2.53, "at 13° from a": 2.54, "at 22° from c": 2.61}, "birefringence_at_long_wavelengths": 0.084, "birefringence_at_589_nm": 0.08, "abbe_number": null, "onset_of_direct_absorption_at_1_per_μm_eV": 3.04, "onset_above_band_gap_eV": 0.62, "onset_of_direct_absorption_at_10_per_μm_eV": 3.47, "direct_absorption_at_589_nm_per_μm": 0, "efficiency_of_an_ideal_solar_cell_0.5_μm_thick_by_direct_absorption_percent": 3.8}, "structure": {"cell": {"a": 6.224, "b": 10.714, "c": 7.359, "beta": 98.78}, "sites": [["Ag", "4g", 0, 0.1765, 0], ["Al", "4h", 0, 0.3422, 0.5], ["Sn", "2c", 0, 0, 0.5], ["S", "4i", 0.3753, 0, 0.6885], ["S", "8j", 0.1399, 0.1767, 0.3166]], "relaxed_in": "r²SCAN", "starting_structure": "a calculated one from the Alexandria database"}, "ground_state": {"method": "r²SCAN", "program": "dft", "energy_above_hull_meV_per_atom": 69, "magnetic_order": "none"}, "notes_on_the_results": {"notes": ["Every transition is moved up by 0.57 eV, which makes the least direct gap 2.73 eV, as in HSE06. The band gap in HSE06 is 2.43 eV, and without phonons nothing is absorbed between the two.", "The transition across r²SCAN's least direct gap, at a point near k = (0.58, 0, 0.07), is forbidden or nearly so: its Kane energy 2|p|²/m is under 0.01 eV. The first transition at that point whose mean Kane energy is 1 eV or more lies 1.77 eV higher.", "Direct absorption that is under 1 per μm, but can still matter in a thick piece, begins at the least direct gap of 2.73 eV.", "The polarisations' onsets lie close together: their spread, from where one reaches 1 per μm to where all do, is 0.05 eV.", "Up to 10 eV, the mean ε₂, smoothed, has peaks of 8.8 at 5.9 eV and 9.4 at 6.7 eV.", "The mean index rises by 0.1189 from 656 to 486 nm, for an Abbe number of 13.1, which doesn't count, since the crystal absorbs at or near those wavelengths.", "Sunlight (AM1.5G) offers 7.1 mA/cm² above the band gap of 2.43 eV, of which a film 500 nm thick on a mirror, with no reflection at its front, absorbs 2.0 by direct transitions. With only the radiative loss of a perfect absorber with that gap, a film's efficiency would be 3.8%."]}, "run_times": {"this_property": ["HSE06 single point with band energies (11 atoms, 45 k-points, bands at 9 k-points): 21 s on 16 vCPUs (AMD EPYC).", "r²SCAN single point with independent-particle optics, 2 runs (11 atoms, 63 k-points): 11 s (1 k-point for the optics, 19 empty bands) and 4.8 min (46 empty bands) on 4 vCPUs (AMD EPYC).", "Together these used 26 vCPU-minutes."]}}